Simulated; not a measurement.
{"series": "Atoms on a site of Sn, beside a vacancy on a site of S, in monolayer SnS", "what_changes": "what is put in", "about": "These values are gathered from the members' own records, and the series may have further members that aren't given here. A pair of members is compared in the methods that have both. The methods disagree on it if two put it in opposite orders, each by more than any stated margin, and it's otherwise too close to tell if one is within that margin. Signs are counted likewise. A percentage is null where the mean size is within the margin. Agreement between methods doesn't show that they're right.", "quantities": [{"quantity": "the neutral defect's formation energy, with every element from its own phase, in eV", "methods_and_checks": ["Plane-wave DFT, of single defects or pairs in free-standing monolayers, in cells of 72 to 252 sites at Γ, with no spin–orbit coupling. Each charge's lowest shape and spin was searched for, and charged cells are corrected to a lone defect. HSE06, r²SCAN+rVV10 and rev-vdW-DF2 are relaxed on their own lattices. The screened hybrid, whose exact exchange follows the sheet's screening, is a single point on HSE06's structure. X_Y is X on a site of Y, v a vacancy, ad an adatom and i an interstitial. The levels missed their lab check, by about 15% of the gap against 12 that were measured on substrates, and ordered those no better than chance. HSE06's type of doping was right in 24 of 26 cases. No formation energy was checked against a measurement."], "members": [{"member": "v_Sn–v_S", "note": "At the charge 0 the same atoms were 0.2 eV lower as another defect, in HSE06, which isn't counted.", "HSE06": 1.98, "r²SCAN+rVV10": 2.15, "rev-vdW-DF2": 2.14}, {"member": "In_Sn–v_S", "HSE06": 2.16, "r²SCAN+rVV10": 2.23, "rev-vdW-DF2": 2.14}, {"member": "Sb_Sn–v_S", "HSE06": 2.56, "r²SCAN+rVV10": 2.66, "rev-vdW-DF2": 2.61}], "agreement": {"margin": 0.1, "all methods": {"on_each_member's_sign": {"agree": 3, "disagree": 0}, "on_each_pair's_order": {"agree": 2, "disagree": 0, "too_close_to_tell": 1}}, "r²SCAN+rVV10 against HSE06": {"on_each_member's_sign": {"agree": 3, "disagree": 0}, "on_each_pair's_order": {"agree": 2, "disagree": 0, "too_close_to_tell": 1}, "mean_difference": 0.113, "mean_absolute_difference_as_percent_of_the_mean_size": 5.1, "mean_absolute_difference_in_changes_between_members_as_percent_of_their_mean_size": 17.2}, "rev-vdW-DF2 against HSE06": {"on_each_member's_sign": {"agree": 3, "disagree": 0}, "on_each_pair's_order": {"agree": 2, "disagree": 0, "too_close_to_tell": 1}, "mean_difference": 0.0633, "mean_absolute_difference_as_percent_of_the_mean_size": 3.4, "mean_absolute_difference_in_changes_between_members_as_percent_of_their_mean_size": 31.0}}}, {"quantity": "the (+1/0) level, in eV above the middle of each method's own gap", "methods_and_checks": ["Plane-wave DFT, of single defects or pairs in free-standing monolayers, in cells of 72 to 252 sites at Γ, with no spin–orbit coupling. Each charge's lowest shape and spin was searched for, and charged cells are corrected to a lone defect. HSE06, r²SCAN+rVV10 and rev-vdW-DF2 are relaxed on their own lattices. The screened hybrid, whose exact exchange follows the sheet's screening, is a single point on HSE06's structure. X_Y is X on a site of Y, v a vacancy, ad an adatom and i an interstitial. The levels missed their lab check, by about 15% of the gap against 12 that were measured on substrates, and ordered those no better than chance. HSE06's type of doping was right in 24 of 26 cases. No formation energy was checked against a measurement."], "members": [{"member": "v_Sn–v_S", "note": "HSE06's gap is 2.23 eV. At the charge 0 the same atoms were 0.2 eV lower as another defect, in HSE06, which isn't counted. In HSE06 the charge +1 is never the lowest (negative U).", "HSE06": -0.96, "screened hybrid": -0.97, "r²SCAN+rVV10": -1.01}, {"member": "In_Sn–v_S", "note": "HSE06's gap is 2.23 eV.", "HSE06": 0.02, "screened hybrid": -0.03, "r²SCAN+rVV10": -0.09, "rev-vdW-DF2": 0.0}, {"member": "Sb_Sn–v_S", "note": "HSE06's gap is 2.23 eV.", "HSE06": 0.11, "screened hybrid": 0.03, "r²SCAN+rVV10": -0.08, "rev-vdW-DF2": 0.02}], "agreement": {"margin": 0.1, "all methods": {"on_each_member's_sign": {"agree": 1, "disagree": 0, "too_close_to_tell": 2}, "on_each_pair's_order": {"agree": 2, "disagree": 0, "too_close_to_tell": 1}}, "screened hybrid against HSE06": {"on_each_member's_sign": {"agree": 1, "disagree": 0, "too_close_to_tell": 2}, "on_each_pair's_order": {"agree": 2, "disagree": 0, "too_close_to_tell": 1}, "mean_difference": -0.0467, "mean_absolute_difference_as_percent_of_the_mean_size": 12.8, "mean_absolute_difference_in_changes_between_members_as_percent_of_their_mean_size": 6.5}, "r²SCAN+rVV10 against HSE06": {"on_each_member's_sign": {"agree": 1, "disagree": 0, "too_close_to_tell": 2}, "on_each_pair's_order": {"agree": 2, "disagree": 0, "too_close_to_tell": 1}, "mean_difference": -0.117, "mean_absolute_difference_as_percent_of_the_mean_size": 32.1, "mean_absolute_difference_in_changes_between_members_as_percent_of_their_mean_size": 13.1}, "rev-vdW-DF2 against HSE06": {"on_each_member's_sign": {"agree": 0, "disagree": 0, "too_close_to_tell": 2}, "on_each_pair's_order": {"agree": 0, "disagree": 0, "too_close_to_tell": 1}, "mean_difference": -0.055, "mean_absolute_difference_as_percent_of_the_mean_size": null, "mean_absolute_difference_in_changes_between_members_as_percent_of_their_mean_size": null}}}, {"quantity": "the (0/-1) level, in eV above the middle of each method's own gap", "methods_and_checks": ["Plane-wave DFT, of single defects or pairs in free-standing monolayers, in cells of 72 to 252 sites at Γ, with no spin–orbit coupling. Each charge's lowest shape and spin was searched for, and charged cells are corrected to a lone defect. HSE06, r²SCAN+rVV10 and rev-vdW-DF2 are relaxed on their own lattices. The screened hybrid, whose exact exchange follows the sheet's screening, is a single point on HSE06's structure. X_Y is X on a site of Y, v a vacancy, ad an adatom and i an interstitial. The levels missed their lab check, by about 15% of the gap against 12 that were measured on substrates, and ordered those no better than chance. HSE06's type of doping was right in 24 of 26 cases. No formation energy was checked against a measurement."], "members": [{"member": "v_Sn–v_S", "note": "HSE06's gap is 2.23 eV. At the charge 0 the same atoms were 0.2 eV lower as another defect, in HSE06, which isn't counted.", "HSE06": 0.52, "screened hybrid": 0.35, "r²SCAN+rVV10": 0.42}, {"member": "In_Sn–v_S", "note": "HSE06's gap is 2.23 eV.", "HSE06": 0.2, "screened hybrid": 0.19, "r²SCAN+rVV10": 0.1, "rev-vdW-DF2": 0.09}, {"member": "Sb_Sn–v_S", "note": "HSE06's gap is 2.23 eV. At the charge -1 the same atoms were 0.8 eV lower as another defect, in HSE06, which isn't counted."}]}]}